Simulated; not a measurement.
{"formula": "HgZnF6", "space_group": "P-1", "property": "electric field gradients and quadrupole couplings", "method": {"name": "r²SCAN", "program": "dft", "known_error": "These runs use's own PAW data, which differ from the ground state's."}, "notes": ["The gradients are for atoms at rest. Vzz is the tensor's principal value of largest size. A coupling is the size of eQVzz/h, for the isotope's tabulated quadrupole moment Q (Stone, IAEA, INDC(NDS)-0833, 2021). A site's number counts its element's sites in the structure's order.", "Spin–orbit coupling is left out, which can move the gradients at and beside Hg. In our tests it moved some heavy elements' by next to nothing, and Bi's in Bi₂Se₃ by over half.", "We haven't compared a gradient at Hg with measurement, so the known error doesn't cover it."], "caution": "Some of these results are doubtful; see the notes after them.", "values": {"sites": {"Hg": {"Vzz_1e21_V_per_m2": -20.0, "asymmetry": 0.06, "Vzz_axis": "at 86° to its shortest bond (to F)", "isotope": "201Hg", "quadrupole_coupling_size_MHz": 188, "highest_NQR_line_MHz": 93.8}, "Zn": {"Vzz_1e21_V_per_m2": -7.83, "asymmetry": 0.21, "isotope": "67Zn", "quadrupole_coupling_size_MHz": 23.1, "highest_NQR_line_MHz": 6.86}, "F1": {"Vzz_1e21_V_per_m2": 26.9, "asymmetry": 0.1}, "F2": {"Vzz_1e21_V_per_m2": 15.2, "asymmetry": 0.23}, "F3": {"Vzz_1e21_V_per_m2": 27.4, "asymmetry": 0.1}}}, "structure": {"cell": {"a": 5.125, "b": 5.195, "c": 5.52, "alpha": 66.36, "beta": 63.72, "gamma": 63.49}, "sites": [["Hg", "1a", 0, 0, 0], ["Zn", "1h", 0.5, 0.5, 0.5], ["F", "2i", 0.117, 0.77, 0.7324], ["F", "2i", 0.2809, 0.5799, 0.2778], ["F", "2i", 0.3619, 0.1403, 0.765]], "relaxed_in": "r²SCAN", "starting_structure": "a calculated one from the Alexandria database"}, "ground_state": {"method": "r²SCAN", "program": "dft", "energy_above_hull_meV_per_atom": 73, "magnetic_order": "none"}, "notes_on_the_results": {"notes": ["At Zn, F1, F2 and F3, a coarser mesh of k-points may change the gradient by up to a quarter, or by 0.04 × 10²¹ V/m² where it is small.", "The remaining notes are on the crystal's structure and ground state.", "The ground state's bands, in r²SCAN, touch or overlap only slightly, and that functional can close a real gap."]}, "run_times": {"this_property": ["r²SCAN single point with electric field gradients (8 atoms, 3,584 k-points): 40 s on 16 vCPUs (Intel Xeon).", "r²SCAN single point with electric field gradients on a coarser k-mesh as a check (8 atoms, 1,716 k-points): 1.8 min on 4 vCPUs (Intel Xeon).", "Together these used 18 vCPU-minutes."]}}